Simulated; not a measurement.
{"formula": "C10H10Cl2HgN6O2", "space_group": "P-1", "property": "spin–orbit splittings at the band edges", "method": {"name": "r²SCAN with spin–orbit coupling", "program": "dft", "known_error": "In our tests on 11 semiconductors with no atom heavier than tellurium, r²SCAN's split-off energies were typically 5% under the measured ones (in Carrier and Wei, arXiv:cond-mat/0403409), while its gaps are usually too narrow, and its spin splittings have had only one test against measurement (Sakano et al., arXiv:1205.3005)."}, "notes": ["The bands, and so the gap, were made self-consistent with spin–orbit coupling, with no atom moved.", "The crystal has an inversion, which with time reversal keeps every level twofold, so no band's spins are split.", "Coordinates of k are in the reciprocal axes of the conventional cell.", "The remaining notes are on the crystal's structure and ground state.", "The gap in r²SCAN+rVV10 is typically 20 to 30% too narrow, by our tests."], "structure": {"cell": {"a": 3.727, "b": 6.346, "c": 14.454, "alpha": 101.48, "beta": 91.63, "gamma": 97.8}, "sites": [["Hg", "1a", 0, 0, 0], ["C", "2i", 0.0951, 0.5761, 0.8101], ["C", "2i", 0.0966, 0.4751, 0.7151], ["C", "2i", 0.125, 0.138, 0.2341], ["C", "2i", 0.1304, 0.2421, 0.3284], ["C", "2i", 0.282, 0.1357, 0.4014], ["O", "2i", 0.4168, 0.9667, 0.3744], ["N", "2i", 0.0135, 0.2297, 0.1655], ["N", "2i", 0.0152, 0.4344, 0.3543], ["N", "2i", 0.2727, 0.2319, 0.4914], ["H", "2i", 0.1842, 0.5022, 0.8667], ["H", "2i", 0.153, 0.3664, 0.5113], ["H", "2i", 0.1905, 0.3185, 0.6953], ["H", "2i", 0.2156, -0.0191, 0.2138], ["H", "2i", 0.3833, 0.1634, 0.5421], ["Cl", "2i", 0.3984, 0.7581, 0.0572]], "relaxed_in": "r²SCAN+rVV10", "starting_structure": "a measured one from the Crystallography Open Database"}, "values": {"r²SCAN_gap_without_the_coupling_eV": 2.53, "r²SCAN_gap_with_the_coupling_eV": 2.49, "valence_top_at": "zone-boundary point k = (0, 0.5, −0.5)", "conduction_bottom_at": "near k = (0.11, −0.47, 0.64)", "valence_spin_splitting_meV": 0, "valence_spin_splitting_coefficient_α_eV_Å": 0, "conduction_spin_splitting_meV": 0, "conduction_spin_splitting_coefficient_α_eV_Å": 0}, "ground_state": {"method": "r²SCAN+rVV10", "program": "dft", "energy_above_hull_meV_per_atom": 217, "magnetic_order": "none"}, "notes_on_the_results": {"notes": ["Without the coupling, neither edge is a threefold level that lies clear of the other bands, so no split-off energy is given.", "The remaining notes are on the crystal's structure and ground state.", "Its volume ends 7% smaller than in the measured structure from which it began. The calculation leaves out thermal and zero-point expansion."]}, "run_times": {"this_property": ["r²SCAN single point, 2 runs (31 atoms): 4 s (32 k-points) and 13 s (120 k-points) on 16 vCPUs.", "r²SCAN single point with band energies, 2 runs (31 atoms, 32 k-points): 9 s (bands at 45 k-points) and 14 s (bands at 150 k-points) on 16 vCPUs.", "r²SCAN+SOC single point with band energies (31 atoms, 32 k-points, with a search for the band edges over many further k-points): 14 s on 16 vCPUs (AMD EPYC).", "Together these used 14 vCPU-minutes."]}}